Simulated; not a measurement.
{"step": "Al(N(CH3)2)I2* → Al(N(CH3)2)I* + I*", "face": "Al₃Sc(111)", "about": "Part of a network of reactions for the thermal atomic layer deposition of Al3Sc on itself. The slab was cut from the crystal at rev-vdW-DF2's lattice (a = 4.094 Å), and is 7.3 Å thick, with its lowest 50% of atoms held and Al and Sc outermost. In rev-vdW-DF2 it had the lowest surface energy of 9 endings of 5 low-index faces that aren't polar, each in its smallest cell, at chemical potentials midway between those of the film's equilibria with its two neighbouring solids. In rev-vdW-DF2's tests of this slab with Cl, CO and an adatom, a finer k-mesh than the energies' moved an energy of adsorption by up to 0.03 eV (2.3%), a wider cell (where the site was the same) by 0.04 eV (2.8%), and more held layers by 0.11 eV (7.6%), where the percentages are of those energies' mean size.", "method": "Plane-wave PAW DFT in our DFT code. rev-vdW-DF2 made the structures and vibrations, from starts that learned potentials proposed, and r²SCAN+rVV10, optB88-vdW and RPBE are single points on those structures. optB88-vdW is close kin to rev-vdW-DF2, so their agreement shows little, and RPBE has no dispersion, so it binds large fragments too weakly. A star marks what is adsorbed. Each fragment is alone in its cell on a clean face, where a film that grows is crowded and rough. Energies are electronic, with no zero-point energy unless they say so. The slab is Al48Sc16, with its lowest 32 atoms held, in a cell of 1.16 nm² by 25 Å, with a dipole correction. Its k-mesh is 2×2 shifted for structures and 3×3 shifted for energies, which are extrapolated from a Gaussian smearing of 0.2 eV. Each energy had a search for lower electronic states. rev-vdW-DF2's also tested for a magnet, and the other methods have spin only where it found one. Wavenumbers are with the slab held still, so by the reduced mass the stretch of a bond to one of its atoms is too low, by up to about half where that atom is much the lighter. Reactants and products are each at their lowest found, and apart, from runs that aren't among those timed here. Free molecules and solids were relaxed in rev-vdW-DF2 too, in cells and meshes of their own, and each method has one cutoff for them and the slab. Atoms count as bonded within 1.22 times the sum of their covalent radii plus 0.1 Å, and hollows of different stacking aren't told apart.", "search": "The learned potential PET-MAD began 18 scans and 40 guesses with the bonds half made, and refined the lowest, which it also tried at 24 other places. Another learned potential climbed from 32 copies of the lowest tops. DFT tried 4 of the lowest paths, and a lower one may exist. Moves between sites and conformers are taken to be faster than the step. One calculator jumped between all these structures, which is the likely cause of any warning on its trajectory's energy.", "known_errors": ["Against 15 barriers of small molecules on Ru, Rh, Ir and NiAl, derived from measurements (three are those of functionals that match molecular beams, one of them RPBE), the mean absolute error was 0.41 eV (46% of the mean size) in rev-vdW-DF2, 0.50 (55%) in r²SCAN+rVV10, 0.35 (39%) in optB88-vdW and 0.16 (18%) in RPBE. On average rev-vdW-DF2 put the 7 from the gas 0.56 eV (77%) too low, the 5 splittings on the surface 0.29 eV (31%) too low and the 3 recombinations 0.28 eV (22%) too high. In rev-vdW-DF2, 29 differences between them of over 0.2 eV (0.87 on average) were 58% off, and 86% had the right sign. So rev-vdW-DF2 missed our pass mark (0.2 eV and 25%, with differences under 50% off and 85% right in sign). RPBE met it. Trends between faces are barely tested. No measured case had a halogen, a precursor or a large ligand, or was on Mo or a silicide.", "In all 26 whole reactions that were checked against tabulated enthalpies (of metal halides, carbonyls and RuO₄), all four methods put the way from the gaseous precursor to the film too far uphill, by a mean 1.6 to 1.9 eV a molecule (47% to 57% of the mean size). Their spread doesn't show this error, and how it's shared among the steps is unknown.", "A random 162 steps were searched again on PET-MAD alone, about three times as hard and from another seed. In rev-vdW-DF2 its top was over 0.1 eV lower (about 14% of a typical barrier) in 24, and that much higher in 11. Only 10 of the lower ones were converged saddles that lead to the products, and those were at most 0.5 eV lower.", "As a test of the program alone, VASP made r²SCAN+rVV10 single points on the same structures for 1099 steps of smaller fragments without spin. Its barriers differed from our DFT code's by a mean 0.004 eV (0.6% of their mean size), and by at most 0.03."], "outcome": "The top is a saddle that was converged on DFT's forces, with a negative curvature along its mode. DFT relaxations from its two sides gave the structures before and after it. Those could stop at 0.05 eV/Å, so either may be a shelf and no true minimum.", "top_above_the_reactants_eV": {"rev-vdW-DF2": 0.11, "r²SCAN+rVV10": 0.15, "optB88-vdW": 0.11, "RPBE": 0.12, "range": "0.04 eV, 33% of their mean size (0.04 eV without RPBE)"}, "top_above_the_free_molecule_eV": {"rev-vdW-DF2": -2.28, "r²SCAN+rVV10": -2.26, "optB88-vdW": -2.33, "RPBE": -0.84, "range": "1.49 eV, 77% of their mean size (0.07 eV without RPBE)", "signs": "agree"}, "reaction_energy_eV": {"rev-vdW-DF2": -0.12, "r²SCAN+rVV10": -0.19, "optB88-vdW": -0.11, "RPBE": -0.25, "range": "0.14 eV, 84% of their mean size (0.08 eV without RPBE)", "signs": "agree"}, "rates": {"about": "By transition-state theory, at kT/h over the highest in free energy of the top and the two sides, with no tunnelling, diffusion or count of equivalent paths. Where two fragments meet, a constant is per site, and is to be multiplied by both coverages. The adsorbate's atoms vibrate harmonically on a rigid slab, with imaginary modes and those under 50 cm⁻¹ raised to that, which understates the entropy of what is loosely bound.", "°C": [200, 300, 400], "forward": {"rev-vdW-DF2_zero_point_change_to_the_top_eV": -0.01, "rev-vdW-DF2_prefactor_over_the_top_at_300_°C_per_s": "2.1e+12", "log10_rate_constant_per_s": {"rev-vdW-DF2": [11.2, 11.4, 11.5], "r²SCAN+rVV10": [10.8, 11.1, 11.3], "optB88-vdW": [11.2, 11.4, 11.6], "RPBE": [11.1, 11.3, 11.5], "range": [0.4, 0.3, 0.3], "range_without_RPBE": [0.4, 0.3, 0.3]}}, "backward": {"rev-vdW-DF2_zero_point_change_to_the_top_eV": -0.01, "rev-vdW-DF2_prefactor_over_the_top_at_300_°C_per_s": "3.1e+12", "log10_rate_constant_per_s": {"rev-vdW-DF2": [10.1, 10.5, 10.8], "r²SCAN+rVV10": [9.0, 9.6, 10.0], "optB88-vdW": [10.3, 10.7, 11.0], "RPBE": [8.6, 9.3, 9.8], "range": [1.7, 1.4, 1.2], "range_without_RPBE": [1.3, 1.1, 1.0]}}, "from_the_gas": {"about": "Of an ideal gas that is trapped at every collision, and then either leaves or takes this step, on 15 sites a nm².", "collisions_per_site_and_s_at_10_Pa": [4500.0, 4100.0, 3800.0], "log10_chance_per_collision": {"rev-vdW-DF2": [0.0, 0.0, 0.0], "r²SCAN+rVV10": [0.0, 0.0, 0.0], "optB88-vdW": [0.0, 0.0, 0.0], "RPBE": [0.0, 0.0, -0.1], "range": [0.0, 0.0, 0.1], "range_without_RPBE": [0.0, 0.0, 0.0]}}}, "in_rev-vdW-DF2": {"apart": {"Al(N(CH3)2)I2*": "Al to 2 Al and 1 Sc; N to 1 Sc; I to 1 Sc (×2)", "Al(N(CH3)2)I*": "Al to 2 Al and 1 Sc; N to 1 Sc", "I*": "I to 2 Al and 1 Sc"}, "along_the_path": {"before": {"eV_against_the_top_on_the_structures_mesh": -0.12, "parting_Al1–I12_Å": 2.75, "bonded": "Al to 2 Al and 1 Sc; N to 1 Sc; I to 1 Sc (×2)"}, "top": {"eV_against_the_top_on_the_structures_mesh": 0.0, "parting_Al1–I12_Å": 3.47, "bonded": "Al to 2 Al and 1 Sc; N to 1 Sc; I to 1 Sc (×2)"}, "after": {"eV_against_the_top_on_the_structures_mesh": -0.17, "parting_Al1–I12_Å": 4.78, "bonded": "Al to 2 Al and 1 Sc; N to 1 Sc; I to 1 Sc; I to 2 Al and 1 Sc"}}, "at_the_top": {"bonds_to_the_slab_Å": {"Al1–Al(s)": [2.59, 2.69], "Al1–Sc(s)": [2.87], "N6–Sc(s)": [2.54], "I11–Sc(s)": [3.3], "I12–Sc(s)": [2.88]}, "own_bonds_Å": {"Al1–N6": 1.86, "C2–N6": 1.47, "N6–C7": 1.47, "Al1–I11": 2.67}, "bader_charge_e": -1.06, "bader_charges_e": {"Al1": 1.01, "C2": 0.31, "N6": -1.41, "C7": 0.31, "I11": -0.68, "I12": -0.59}, "work_function_eV": {"clean": 4.43, "with_it": 4.31}, "d_band_centre_of_the_bonded_atoms_when_clean_eV": 1.95, "largest_move_of_a_slab_atom_Å": 0.28, "wavenumbers_cm-1": "31i 23 30 41 62 68 80 100 124 137 161 231 241 261 307 332 387 568 914 1025 1076 1103 1126 1218 1388 1413 1417 1430 1437 1453 2881 2883 2929 2935 2986 2987", "structure_Å": "Al1 0.00 0.00 1.88; C2 1.19 2.23 3.27; H3 1.16 1.96 4.34; H4 1.27 3.33 3.18; H5 2.11 1.79 2.83; N6 -0.01 1.74 2.56; C7 -1.21 2.25 3.23; H8 -1.26 3.35 3.15; H9 -2.12 1.83 2.77; H10 -1.21 1.99 4.31; I11 1.53 -1.96 2.85; I12 -2.89 -1.75 2.69; Sc(s) 0.05 2.22 0.06; Al(s) -1.49 -0.22 -0.22; Al(s) 1.65 -0.14 -0.25; Sc(s) 2.88 -2.73 -0.06; Sc(s) -2.88 -2.74 -0.02"}}, "notes": ["No barrier was sought between the gas and its adsorbed state."], "run_times": ["a search for a fragment's poses with the learned potential PET-MAD (76 atoms): 608 s on 16 vCPUs (AMD EPYC).", "a search for a step's saddles with the learned potential PET-MAD (76 atoms): 703 s on 16 vCPUs (AMD EPYC).", "rev-vdW-DF2 search for a saddle and its ends in our DFT code, with the learned potential PET-MAD choosing the steps, 2 runs (76 atoms): 169 to 500 s each on 16 vCPUs (AMD EPYC).", "rev-vdW-DF2 relaxation of a slab in our DFT code (64 atoms): 17 s on 16 vCPUs (AMD EPYC).", "rev-vdW-DF2 single point on a slab in our DFT code, with a search for lower electronic states, 3 runs (64 to 76 atoms): 14 to 208 s each on 16 vCPUs (AMD EPYC, Intel Xeon).", "r²SCAN+rVV10 single point on a slab in our DFT code, with a search for lower electronic states, 2 runs (64 to 76 atoms): 59 to 92 s each on 16 vCPUs (AMD EPYC).", "optB88-vdW single point on a slab in our DFT code, with a search for lower electronic states, 2 runs (64 to 76 atoms): 23 to 49 s each on 16 vCPUs (AMD EPYC).", "RPBE single point on a slab in our DFT code, with a search for lower electronic states, 2 runs (64 to 76 atoms): 12 to 17 s each on 16 vCPUs (AMD EPYC).", "searches for saddles and their ends with a learned potential, and not DFT (76 atoms): 23 s on one shared H100.", "rev-vdW-DF2 force constants of an adsorbate by finite differences in our DFT code, 2 runs (76 atoms): 286 to 371 s each on 16 vCPUs (AMD EPYC)."]}